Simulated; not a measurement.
{"formula": "TaVBr6", "space_group": "P-31m", "property": "relaxed structure and formation energy", "method": {"name": "r²SCAN+U+rVV10 (U = 1 eV on V)", "program": "dft", "known_error": "On oxides and halides with a U in our tests, it missed measured formation enthalpies by 0.03 eV per atom and volumes by 2% on average. Its competing phases and elements may have used any of our builds. Put on one zero, their energies agreed within 0.13 meV per atom in nine of ten, but about one magnetic run in fifty ended in another state."}, "notes": ["A learned potential took the relaxation's first steps, and DFT finished it. No distortion of lower symmetry was looked for, except any that an order of spins or orbitals brings, so the crystal may be unstable against one.", "The values with spin–orbit coupling rest on a further run, with no atom moved and the spins started along c. All the others leave it out.", "The hull is built from a list of measured and predicted phases of these elements, in the same method. Most of those were relaxed by a learned potential and then loosely by DFT, which in a few left the potential's cell as it was.", "The energies of the metals with a U, and of O₂, F₂ and Cl₂, each have a shift that is fitted to measured formation enthalpies.", "The formation energy is relative to bcc Ta, V's fitted energy and solid Br₂.", "Our list of phases has no other structure of this formula, so none was compared.", "Its gap is called direct or indirect in the zone of the magnetic cell, which is twice as large as the crystal's primitive cell and folds its bands.", "The magnetic orders were compared without spin–orbit coupling, which is strong on Ta, and can change which is lowest.", "r²SCAN+U+rVV10 can choose the wrong magnetic order, or give one to a crystal that really has none."], "caution": "Some of these results are doubtful; see the notes after them.", "structure": {"cell": {"a": 6.595, "c": 6.094}, "sites": [["Ta", "1a", 0, 0, 0], ["V", "1b", 0, 0, 0.5], ["Br", "6k", 0.318, 0, 0.2429]], "relaxed_in": "r²SCAN+U+rVV10 (U = 1 eV on V)", "before_relaxation": {"source": "a calculated one, made by putting other elements into a structure from the Materials Project or the Crystallography Open Database and relaxing it with the learned potential PET-OMat", "space_group": "P-31m", "cell": {"a": 7.078, "c": 6.127}, "sites": [["Ta", "1a", 0, 0, 0], ["V", "1b", 0, 0, 0.5], ["Br", "6k", 0.2951, 0, 0.2488]]}}, "values": {"formation_energy_eV_per_atom": -1.067, "energy_above_hull_meV_per_atom": 39, "band_gap_eV": 0.37, "gap_is_direct": true, "least_direct_gap_eV": 0.37, "density_g_per_cm3": 5.15, "volume_Å3_per_atom": 28.69, "magnetic_order": "antiferromagnetic", "kind_of_order_is_decided_in_this_method": false, "net_moment_μB_per_formula_unit": 0.0, "formation_energy_with_spin_orbit_eV_per_atom": -1.064, "band_gap_with_spin_orbit_eV": 0.29, "dimensions_of_bonding": 1, "is_polar": false, "nearest_neighbours_Å": {"Ta–Br": 2.57, "V–Br": 2.62}, "neighbours": {"Ta": "6 Br at 2.57 Å and 2 V at 3.05 Å [TaBr₆ octahedron]", "V": "6 Br at 2.62 Å and 2 Ta at 3.05 Å [VBr₆ octahedron]", "Br": "1 Ta at 2.57 Å and 1 V at 2.62 Å (Ta–Br–V 72°)"}, "lowest_mixture_of_other_formulas": [{"formula": "TaBr5", "space_group": "Pnma", "share_of_atoms": 0.45, "formation_energy_eV_per_atom": -1.05, "structure_is_from": "the Materials Project"}, {"formula": "VBr2", "space_group": "P-3m1", "share_of_atoms": 0.375, "formation_energy_eV_per_atom": -1.209, "structure_is_from": "the Materials Project"}, {"formula": "Ta2Br5", "space_group": "Ia-3d", "share_of_atoms": 0.175, "formation_energy_eV_per_atom": -1.029, "structure_is_from": "the Materials Project"}], "energy_above_that_mixture_meV_per_atom": 39}, "notes_on_the_results": {"notes": ["Through its 6 Br, Ta shares faces with 2 V. Through its 6 Br, V shares faces with 2 Ta.", "The strongest bonds, judged by their lengths, form chains, and the shortest contact between those is Br–Br at 3.81 Å.", "The magnetic order is undecided, since the lowest states are too close to rank with confidence.", "Occupations of the d shells' natural orbitals, out of 1 for each spin, with U = 1 eV on V: V, majority 0.99 × 2, 0.86, 0.19 × 2 and minority 0.14 × 2, 0.13, 0.04 × 2.", "The electrons with a U may settle in several states, and this is the lowest that a search found in this cell.", "Spin–orbit coupling changes the gap by at most a third, and on average narrows the direct gaps by under a third of the least one, so the bands are taken not to be inverted by it.", "The crystal has moments on Ta, which has no U, and in our tests on such compounds the gap in r²SCAN+U+rVV10 was typically a third of HSE06's."]}, "run_times": {"relaxation_and_ground_state": ["r²SCAN+U+rVV10 single point, 5 runs (8 atoms): from 19 s (96 k-points, spin-polarised, light settings) to 32 s (192 k-points, spin-polarised, light settings) on 4 vCPUs, summing to 2.1 min.", "r²SCAN+U+rVV10 single point (16 atoms, 75 k-points, spin-polarised, light settings): 15 s on 16 vCPUs (Intel Xeon).", "r²SCAN+U+rVV10 search for the lowest filling of the orbitals, 2 runs (spin-polarised, light settings): 11 s (8 atoms, 12 k-points) and 16 s (16 atoms, 6 k-points) on 4 vCPUs.", "r²SCAN+U+rVV10 single point, 10 runs (spin-polarised): from 8 s (8 atoms, 36 k-points) to 30 s (16 atoms, 48 k-points, light settings) on 4 vCPUs, summing to 2.5 min.", "r²SCAN+U+rVV10 single point, 10 runs (spin-polarised, light settings): from 7 s (16 atoms, 48 k-points) to 84 s (32 atoms, 48 k-points) on 16 vCPUs, summing to 5.7 min.", "r²SCAN+U+rVV10 relaxation, 9 runs (spin-polarised): from 11 s (8 atoms, 96 k-points, 2 steps) to 1.9 min (32 atoms, 24 k-points, 7 steps) on 16 vCPUs (Intel Xeon), summing to 6.1 min.", "r²SCAN+U+rVV10 single point with band energies, 3 runs (16 atoms, spin-polarised): from 9 s (90 k-points, bands at 5 k-points) to 51 s (90 k-points, bands at 108 k-points) on 16 vCPUs (Intel Xeon), summing to 71 s.", "r²SCAN+U+rVV10+SOC single point with band energies, 2 runs (16 atoms, 36 k-points): 20 s (bands at 10 k-points) and 54 s (with a search for the band edges over many further k-points) on 16 vCPUs (Intel Xeon).", "Together these used 4.2 vCPU-hours."]}}